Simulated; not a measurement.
{"formula": "SrIr4Ge6", "space_group": "I-42m", "property": "plasma frequency and Fermi velocity", "method": {"name": "r²SCAN", "program": "The DFT code and BoltzTraP2 26.3.1", "known_error": "In our tests on 28 metals, its plasma frequencies missed the measured ones by 13% in the median and were mostly too high, most of all in the magnets Fe and FeSn, at 1.7 and 2.6 times the measured."}, "notes": ["BoltzTraP2 interpolated the bands from 102 irreducible k-points. The sums over the Fermi surface are at 300 K, without spin–orbit coupling. The plasma frequency is Drude's, unscreened. All electrons are taken to have one mean free path λ, which isn't calculated. Correlations that make electrons heavier are left out."], "structure": {"cell": {"a": 6.663, "c": 8.979}, "sites": [["Sr", "2a", 0, 0, 0], ["Ir", "8i", 0.1782, 0.1782, 0.4119], ["Ge", "4c", 0, 0.5, 0], ["Ge", "8i", 0.1718, 0.1718, 0.6954]], "relaxed_in": "r²SCAN", "starting_structure": "a calculated one from the Open Quantum Materials Database"}, "values": {"plasma_frequency_eV": 3.0, "rms_fermi_velocity_1e5_m_per_s": 6.24, "resistivity_times_mean_free_path_1e-16_ohm_m2": 36.0, "lowest_plasma_frequency_eV": 1.16, "highest_plasma_frequency_eV": 3.58, "resistivity_times_mean_free_path_along_best_axis_1e-16_ohm_m2": 25.4, "resistivity_times_mean_free_path_along_worst_axis_1e-16_ohm_m2": 206}, "ground_state": {"method": "r²SCAN", "program": "dft", "energy_above_hull_meV_per_atom": 10, "magnetic_order": "none"}, "notes_on_the_results": {"notes": ["The plasma frequency is 3.58 eV in the ab plane and 1.16 along c, with a root mean square of 3.00. On their own k-mesh, these sums have 0.16 states per eV and atom at the Fermi level.", "The resistivity times λ is 25.4 × 10⁻¹⁶ Ω m² in the ab plane and 206 along c, with a harmonic mean of 36.0."]}, "run_times": {"this_property": ["r²SCAN single point with band energies (11 atoms, 6×6×6 k-mesh, bands at 40 k-points): 35 s on 4 vCPUs (AMD EPYC).", "r²SCAN single point with band energies, 2 runs (11 atoms, 6×6×6 k-mesh): 19 s (bands at 102 k-points) and 33 s (bands at 320 k-points) on 16 vCPUs.", "BoltzTraP2, band interpolation and Boltzmann transport, 2 runs (11 atoms, 3 bands): 5 s (40 irreducible k-points) and 5 s (102 irreducible k-points) on 4 vCPUs (AMD EPYC).", "Together these used 17 vCPU-minutes."]}}